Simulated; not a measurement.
{"formula": "MnPdAs", "space_group": "P-62m", "property": "shifts of the vibrations at Γ with pressure", "method": {"name": "harmonic modes at Γ, from force constants by displacements in r²SCAN, in cells with 2% less and more volume, with the shape and atoms relaxed, in the same magnetic order", "program": "The DFT code, with our own scripts for the modes and their slopes", "known_error": "In our only test on a metal, Sb, the slope was nearly twice the measured one, while in 14 insulators without moments, half of 62 measured slopes, all under 10 cm⁻¹ per GPa, were met within 0.4."}, "notes": ["A Grüneisen parameter is −d ln ν/d ln V, and a slope is that times the frequency over the bulk modulus, both at zero pressure and 0 K.", "Under 50 cm⁻¹ neither a Grüneisen parameter nor a slope counts as a value, since a small error in the forces can change them much.", "In our tests, two codes' Grüneisen parameters differed by up to 0.15 for lines above 170 cm⁻¹, and mostly by up to 0.4 for those from 90 to 150, and none under 90 was compared. For a line near 90 cm⁻¹ that pressure softens fast, they were −5.9 and −4.4.", "In our tests on 20 non-magnetic metals in r²SCAN, 1.5 times the k-points along each axis changed the highest line's Grüneisen parameter by 3% or less in 18, and by 10 and 14% in the other two.", "The k-points can move a metal's low modes far: in our tests a denser mesh raised one by half in one metal, and made a large imaginary one real in another.", "The remaining notes are on the crystal's structure and ground state.", "A non-collinear magnetic order, of which none was calculated, may be lower.", "r²SCAN can give a metal moments that are too large, or that the real one lacks, and can choose the wrong order.", "r²SCAN's large moments on Mn made several metals' volumes over 5% too large in our tests."], "caution": "Some of these results are doubtful; see the notes after them.", "structure": {"cell": {"a": 6.66, "c": 3.781}, "sites": [["Mn", "3f", 0.4046, 0, 0], ["Pd", "3g", 0.7376, 0, 0.5], ["As", "1a", 0, 0, 0], ["As", "2d", "1/3", "2/3", 0.5]], "relaxed_in": "r²SCAN", "starting_structure": "a calculated one from the Materials Project"}, "values": {"highest_mode_slope_cm-1_per_GPa": 3.8, "highest_mode_gruneisen_parameter": 2.02, "least_gruneisen_parameter_of_modes_from_50_cm-1": 1.2, "modes": [{"frequency_cm-1": 30, "symmetry": "E′", "allowed_in": "Raman and infrared", "gruneisen_parameter": null, "slope_cm-1_per_GPa": null, "kinetic_energy_and_motion": "Pd 67%, As 32%"}, {"frequency_cm-1": 51, "symmetry": "A2″", "allowed_in": "infrared", "gruneisen_parameter": 1.2, "slope_cm-1_per_GPa": 0.5, "kinetic_energy_and_motion": "As 43%, Pd 40%, Mn 18%"}, {"frequency_cm-1": 63, "symmetry": "E″", "allowed_in": "Raman", "gruneisen_parameter": 5.5, "slope_cm-1_per_GPa": 2.9, "kinetic_energy_and_motion": "Pd 99%"}, {"frequency_cm-1": 102, "symmetry": "A1″", "allowed_in": "neither Raman nor infrared", "gruneisen_parameter": 2.4, "slope_cm-1_per_GPa": 2.0, "kinetic_energy_and_motion": "As 100%"}, {"frequency_cm-1": 103, "symmetry": "A2′", "allowed_in": "neither Raman nor infrared", "gruneisen_parameter": 2.8, "slope_cm-1_per_GPa": 2.4, "kinetic_energy_and_motion": "Pd 99%"}, {"frequency_cm-1": 107, "symmetry": "E′", "allowed_in": "Raman and infrared", "gruneisen_parameter": 2.6, "slope_cm-1_per_GPa": 2.3, "kinetic_energy_and_motion": "Mn 87%"}, {"frequency_cm-1": 118, "symmetry": "E′", "allowed_in": "Raman and infrared", "gruneisen_parameter": 3.5, "slope_cm-1_per_GPa": 3.4, "kinetic_energy_and_motion": "Mn 61%, Pd 32%"}, {"frequency_cm-1": 119, "symmetry": "A1′", "allowed_in": "Raman", "gruneisen_parameter": 2.1, "slope_cm-1_per_GPa": 2.1, "kinetic_energy_and_motion": "Mn 64%, Pd 36%"}, {"frequency_cm-1": 131, "symmetry": "E″", "allowed_in": "Raman", "gruneisen_parameter": 3.2, "slope_cm-1_per_GPa": 3.5, "kinetic_energy_and_motion": "Mn 99%"}, {"frequency_cm-1": 156, "symmetry": "A1′", "allowed_in": "Raman", "gruneisen_parameter": 2.8, "slope_cm-1_per_GPa": 3.7, "kinetic_energy_and_motion": "Pd 64%, Mn 36%"}, {"frequency_cm-1": 161, "symmetry": "A2′", "allowed_in": "neither Raman nor infrared", "gruneisen_parameter": 1.8, "slope_cm-1_per_GPa": 2.4, "kinetic_energy_and_motion": "Mn 99%"}, {"frequency_cm-1": 169, "symmetry": "A2″", "allowed_in": "infrared", "gruneisen_parameter": 2.7, "slope_cm-1_per_GPa": 3.8, "kinetic_energy_and_motion": "Mn 59%, As 41%"}, {"frequency_cm-1": 181, "symmetry": "E′", "allowed_in": "Raman and infrared", "gruneisen_parameter": 2.11, "slope_cm-1_per_GPa": 3.2, "kinetic_energy_and_motion": "As 68%, Mn 22%; stretches Pd–As"}, {"frequency_cm-1": 201, "symmetry": "A2″", "allowed_in": "infrared", "gruneisen_parameter": 2.82, "slope_cm-1_per_GPa": 4.8, "kinetic_energy_and_motion": "As 84%, Pd 15%; stretches Pd–As"}, {"frequency_cm-1": 212, "symmetry": "E′", "allowed_in": "Raman and infrared", "gruneisen_parameter": 2.12, "slope_cm-1_per_GPa": 3.8, "kinetic_energy_and_motion": "As 76%, Pd 19%; stretches Pd–As"}, {"frequency_cm-1": 222, "symmetry": "E′", "allowed_in": "Raman and infrared", "gruneisen_parameter": 2.02, "slope_cm-1_per_GPa": 3.8, "kinetic_energy_and_motion": "As 73%, Pd 26%; stretches Pd–As"}], "bulk_modulus_GPa": 119, "percent_change_of_axes_for_1_percent_of_volume": {"a": 0.3, "c": 0.4}}, "ground_state": {"method": "r²SCAN", "program": "dft", "energy_above_hull_meV_per_atom": 30, "magnetic_order": "ferromagnetic", "kind_of_order_is_decided_in_this_method": false}, "notes_on_the_results": {"notes": ["If it's really a metal, free electrons largely hide the infrared lines.", "In its harmonic spectrum, by frozen waves, a mode at Γ or on the zone's boundary is too soft, beside the calculation's noise, to be sure of its frequency or that it's real.", "The remaining notes are on the crystal's structure and ground state.", "The magnetic order is undecided, since the lowest states are too close to rank with confidence."]}, "run_times": {"this_property": ["r²SCAN relaxation in a fixed cell, 7 runs (9 atoms, 832 k-points, spin-polarised): from 28 s (2 steps) to 35 s (3 steps) on 16 vCPUs (AMD EPYC), summing to 3.5 min.", "r²SCAN finite-difference Γ-point phonons with their ground state, 3 runs (9 atoms, 832 k-points, spin-polarised): 11 to 14 min each on 16 vCPUs (AMD EPYC), summing to 35 min.", "Together these used 10 vCPU-hours."]}}